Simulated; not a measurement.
{"material": "amorphous Sn₀.₉Si₀.₁O₂ on InGaAs₂", "family": "amorphous insulators on silicon, germanium and other cubic channels", "design": {"channel": "InGaAs2", "host": "Sn", "guest": "Si", "share": 0.1, "nitrogen": 0}, "what": "one cell of amorphous Sn₀.₉Si₀.₁O₂", "formula": "Sn33O74Si4", "method": "Quenched from the melt with the learned potential PET-MAD, which also gave the vibrations, and relaxed with its cell in r²SCAN (our DFT code). The gap with vibrations is from one snapshot, so its difference from the gap at rest is noisy. A gap is at Γ. It passes over one filled level for every 20 anions, and up to as many empty ones that are spread over fewer than ten atoms. The optical permittivity is from r²SCAN in VASP.", "check_against_measurements": {"summary": "This method failed its check, against internal photoemission from one group on 12 channels and photoemission from seven groups on silicon. Between channels, a change in the insulator's conduction edge over the channel's valence edge was 0.68 eV off (root mean square), where 0.5 was allowed and predicting no change gives 0.70. A change of insulator was 0.69 eV off for electrons, against 0.64, and 0.87 for holes, against 0.92. Without silica, both were about twice as far off as predicting no change. Against internal photoemission, the conduction edges of insulators other than silica lay 0.5 eV too low on silicon, on average, and 0.5 eV too high on germanium. Barriers for holes were 0.7 eV too high on average, and Al₂O₃'s and HfO₂'s on silicon 0.9 to 2.3 eV too high. Nine of the alloy channels weren't compared, SiGe among them. The channel's gap, which the barrier for electrons subtracts, is unchecked, as are the density, the permittivity and the bonds.", "properties": {}}, "caveats": ["By our own rule, a cell is partly crystallised if its cations' strongest Bragg peak is over half a perfect crystal's. Glassy ones have 0.15 to 0.4 of it, and some lie between.", "The hybrid's gaps of these glasses can miss those of real films by about 2 eV either way. Silica's is 9.9 eV against a measured 8.9 (Afanas'ev and Stesmans, 2000)."], "quench_ps": 15.3, "partly_crystallised": false, "density_g_cm3": 5.558, "optical_permittivity_zz": 3.688, "gap_ev": {"r2scan": 1.807, "hse06": 2.834, "dielectric_dependent_pbe0": 3.77, "dielectric_dependent_pbe0_with_vibrations": 3.624}, "cations": {"Si": {"anions_around": 4.25, "median_bond_angstrom": 1.657}, "Sn": {"anions_around": 5.545, "median_bond_angstrom": 2.058}}, "largest_force_left_ev_angstrom": 0.033, "structure_from_learned_potential": {"lattice_angstrom": [[11.625, 0.0, 0.0], [0.0, 11.625, 0.0], [0.0, 0.0, 11.625]], "sites_fractional": [["Sn", 0.9684, 0.7449, 0.9603], ["O", 0.025, 0.7952, 0.4121], ["Sn", 0.1403, 0.0215, 0.0145], ["O", 0.8733, 0.4037, 0.5495], ["O", 0.4491, 0.4962, 0.3179], ["Sn", 0.3968, 0.6383, 0.8508], ["Si", 0.4341, 0.1538, 0.3628], ["O", 0.6267, 0.3046, 0.9478], ["O", 0.3661, 0.1193, 0.4854], ["O", 0.753, 0.2311, 0.332], ["O", 0.95, 0.6366, 0.8306], ["Sn", 0.1863, 0.4843, 0.0495], ["Sn", 0.4961, 0.2433, 0.5888], ["O", 0.6067, 0.8974, 0.5943], ["O", 0.5209, 0.9067, 0.8644], ["O", 0.1911, 0.2425, 0.8158], ["O", 0.5514, 0.6871, 0.7624], ["O", 0.6241, 0.4921, 0.1379], ["O", 0.3315, 0.7438, 0.7266], ["Sn", 0.2164, 0.1853, 0.5451], ["O", 0.3742, 0.2893, 0.8842], ["O", 0.1577, 0.7909, 0.2394], ["Sn", 0.4815, 0.2724, 0.033], ["Sn", 0.115, 0.6537, 0.3657], ["O", 0.8194, 0.6681, 0.3487], ["O", 0.8778, 0.1743, 0.5048], ["O", 0.2837, 0.5997, 0.1401], ["O", 0.1111, 0.0389, 0.1842], ["O", 0.1023, 0.8594, 0.9742], ["O", 0.3684, 0.3949, 0.0857], ["Sn", 0.0457, 0.4303, 0.5951], ["Sn", 0.6037, 0.5358, 0.6818], ["O", 0.2608, 0.0286, 0.859], ["O", 0.615, 0.3731, 0.6179], ["O", 0.9967, 0.404, 0.7628], ["Sn", 0.8952, 0.4845, 0.8781], ["Sn", 0.1729, 0.1977, 0.2453], ["O", 0.7404, 0.6047, 0.6062], ["Sn", 0.4276, 0.9365, 0.9985], ["O", 0.659, 0.1604, 0.5733], ["O", 0.168, 0.0326, 0.6123], ["O", 0.8545, 0.8606, 0.9129], ["Sn", 0.2923, 0.3967, 0.7615], ["Si", 0.5868, 0.7913, 0.1805], ["O", 0.5331, 0.904, 0.1224], ["O", 0.8504, 0.3103, 0.8874], ["Si", 0.2939, 0.1719, 0.9046], ["Sn", 0.0169, 0.2319, 0.7914], ["Sn", 0.8836, 0.6249, 0.2002], ["Sn", 0.2512, 0.911, 0.7201], ["O", 0.3499, 0.7668, 0.9615], ["Sn", 0.4755, 0.7738, 0.6231], ["O", 0.1241, 0.819, 0.6614], ["O", 0.0449, 0.567, 0.237], ["Sn", 0.8516, 0.0195, 0.8694], ["Sn", 0.7982, 0.0487, 0.6], ["Sn", 0.688, 0.3612, 0.2363], ["O", 0.7168, 0.5218, 0.845], ["Sn", 0.9641, 0.3556, 0.1553], ["O", 0.1617, 0.2571, 0.4041], ["O", 0.404, 0.9375, 0.6526], ["O", 0.9407, 0.7748, 0.1378], ["O", 0.4825, 0.1544, 0.733], ["O", 0.2152, 0.1759, 0.0244], ["O", 0.4978, 0.6147, 0.5515], ["O", 0.8432, 0.5836, 0.0312], ["O", 0.7559, 0.1156, 0.97], ["O", 0.903, 0.9204, 0.6307], ["O", 0.8777, 0.9863, 0.2214], ["O", 0.4599, 0.8089, 0.4477], ["O", 0.56, 0.2606, 0.1823], ["O", 0.0107, 0.5604, 0.4835], ["O", 0.42, 0.1151, 0.9791], ["Sn", 0.0179, 0.8984, 0.2593], ["O", 0.077, 0.2591, 0.6212], ["O", 0.2621, 0.5141, 0.8927], ["Sn", 0.2223, 0.7603, 0.0809], ["O", 0.8946, 0.1289, 0.7367], ["O", 0.5085, 0.2629, 0.4171], ["O", 0.3425, 0.1721, 0.2579], ["O", 0.1955, 0.4835, 0.6502], ["O", 0.108, 0.6448, 0.0167], ["O", 0.6527, 0.8228, 0.2966], ["O", 0.7593, 0.993, 0.4371], ["O", 0.0191, 0.4242, 0.0027], ["O", 0.2814, 0.9321, 0.0859], ["O", 0.7996, 0.2984, 0.1005], ["O", 0.4414, 0.4927, 0.756], ["O", 0.5168, 0.0457, 0.337], ["Sn", 0.5517, 0.0037, 0.7324], ["Sn", 0.8213, 0.5522, 0.4693], ["O", 0.9881, 0.2171, 0.2507], ["O", 0.0268, 0.0154, 0.4019], ["O", 0.3326, 0.2956, 0.6235], ["O", 0.0103, 0.0958, 0.9192], ["Sn", 0.4478, 0.5336, 0.1524], ["O", 0.7203, 0.0091, 0.7523], ["Sn", 0.6001, 0.9252, 0.4175], ["Sn", 0.0442, 0.9132, 0.5438], ["Sn", 0.7427, 0.2956, 0.4988], ["Si", 0.7533, 0.2531, 0.9735], ["O", 0.4961, 0.584, 0.9848], ["O", 0.8511, 0.4541, 0.2389], ["O", 0.1427, 0.3569, 0.1687], ["O", 0.2651, 0.648, 0.4329], ["Sn", 0.668, 0.5892, 0.9958], ["O", 0.6984, 0.4371, 0.401], ["O", 0.6771, 0.7264, 0.0954], ["Sn", 0.875, 0.1054, 0.3414], ["Sn", 0.4301, 0.6452, 0.3923], ["O", 0.4805, 0.7007, 0.2179]]}, "structure_after_r2scan": {"lattice_angstrom": [[11.587, -0.137, -0.208], [-0.137, 11.403, 0.073], [-0.208, 0.073, 11.796]], "sites_fractional": [["Sn", 0.9655, 0.7417, 0.9667], ["O", 0.0264, 0.7993, 0.404], ["Sn", 0.1478, 0.0273, 0.0191], ["O", 0.8674, 0.4085, 0.5635], ["O", 0.4496, 0.4872, 0.3127], ["Sn", 0.4014, 0.6443, 0.8498], ["Si", 0.4274, 0.1538, 0.3677], ["O", 0.626, 0.3088, 0.9569], ["O", 0.3613, 0.1224, 0.4895], ["O", 0.7477, 0.2261, 0.338], ["O", 0.95, 0.6372, 0.833], ["Sn", 0.1904, 0.4805, 0.0423], ["Sn", 0.4956, 0.2431, 0.5899], ["O", 0.6064, 0.8954, 0.5897], ["O", 0.509, 0.9019, 0.8539], ["O", 0.2039, 0.2291, 0.7957], ["O", 0.5543, 0.6936, 0.7558], ["O", 0.6164, 0.4795, 0.1306], ["O", 0.3309, 0.7385, 0.7217], ["Sn", 0.2167, 0.1929, 0.5501], ["O", 0.3834, 0.2884, 0.8781], ["O", 0.1566, 0.791, 0.2368], ["Sn", 0.4802, 0.272, 0.0337], ["Sn", 0.1071, 0.6519, 0.3591], ["O", 0.8162, 0.6768, 0.357], ["O", 0.877, 0.1756, 0.5105], ["O", 0.2861, 0.6001, 0.1374], ["O", 0.1109, 0.0506, 0.182], ["O", 0.0994, 0.8635, 0.9845], ["O", 0.3682, 0.3968, 0.0773], ["Sn", 0.0427, 0.4351, 0.6011], ["Sn", 0.6066, 0.5374, 0.6862], ["O", 0.2704, 0.0173, 0.8543], ["O", 0.6168, 0.3726, 0.622], ["O", 0.0039, 0.3987, 0.7699], ["Sn", 0.8992, 0.4801, 0.8793], ["Sn", 0.1641, 0.2089, 0.2612], ["O", 0.7346, 0.6134, 0.602], ["Sn", 0.4281, 0.9311, 0.9908], ["O", 0.6568, 0.1545, 0.5783], ["O", 0.167, 0.0378, 0.6182], ["O", 0.854, 0.8604, 0.917], ["Sn", 0.2985, 0.3987, 0.761], ["Si", 0.5954, 0.786, 0.1821], ["O", 0.5514, 0.8856, 0.0966], ["O", 0.8409, 0.3141, 0.8898], ["Si", 0.3049, 0.1643, 0.8912], ["Sn", 0.0285, 0.2228, 0.7833], ["Sn", 0.8548, 0.6395, 0.2023], ["Sn", 0.2557, 0.9072, 0.7144], ["O", 0.3395, 0.7686, 0.9552], ["Sn", 0.4715, 0.7679, 0.6157], ["O", 0.1341, 0.8115, 0.6399], ["O", 0.0229, 0.5647, 0.234], ["Sn", 0.8491, 0.0235, 0.875], ["Sn", 0.7982, 0.0429, 0.6035], ["Sn", 0.6858, 0.3537, 0.2373], ["O", 0.7143, 0.5237, 0.8424], ["Sn", 0.9659, 0.3825, 0.1696], ["O", 0.1676, 0.2761, 0.4131], ["O", 0.4031, 0.9335, 0.6384], ["O", 0.938, 0.7799, 0.1395], ["O", 0.4786, 0.1483, 0.7299], ["O", 0.2273, 0.1798, 0.0055], ["O", 0.4884, 0.6029, 0.5528], ["O", 0.8448, 0.5811, 0.03], ["O", 0.7542, 0.1153, 0.9725], ["O", 0.911, 0.9196, 0.6263], ["O", 0.8768, 0.9914, 0.2285], ["O", 0.4602, 0.7994, 0.4412], ["O", 0.554, 0.2507, 0.1849], ["O", 0.0078, 0.5599, 0.4806], ["O", 0.4286, 0.1105, 0.9735], ["Sn", 0.0202, 0.9048, 0.2555], ["O", 0.0737, 0.261, 0.6172], ["O", 0.2642, 0.5145, 0.8903], ["Sn", 0.2224, 0.7617, 0.0823], ["O", 0.8897, 0.1311, 0.739], ["O", 0.5108, 0.2611, 0.4207], ["O", 0.3319, 0.1764, 0.2658], ["O", 0.1958, 0.4876, 0.6543], ["O", 0.1069, 0.6427, 0.0184], ["O", 0.6565, 0.8345, 0.2947], ["O", 0.7589, 0.9923, 0.4406], ["O", 0.019, 0.4215, 0.0076], ["O", 0.2905, 0.934, 0.0894], ["O", 0.803, 0.3001, 0.1064], ["O", 0.4482, 0.4947, 0.7653], ["O", 0.5019, 0.0405, 0.3401], ["Sn", 0.5526, 0.9985, 0.7258], ["Sn", 0.8163, 0.5556, 0.4734], ["O", 0.9842, 0.2345, 0.2636], ["O", 0.0373, 0.0261, 0.3999], ["O", 0.3385, 0.3067, 0.6205], ["O", 0.016, 0.0963, 0.9166], ["Sn", 0.449, 0.535, 0.1509], ["O", 0.7216, 0.9972, 0.7531], ["Sn", 0.5977, 0.9248, 0.4168], ["Sn", 0.0464, 0.916, 0.537], ["Sn", 0.7395, 0.2932, 0.5025], ["Si", 0.7535, 0.2562, 0.9806], ["O", 0.5022, 0.6058, 0.9886], ["O", 0.8338, 0.4626, 0.2414], ["O", 0.1467, 0.364, 0.1736], ["O", 0.2607, 0.6316, 0.4198], ["Sn", 0.6703, 0.5771, 0.9953], ["O", 0.696, 0.4348, 0.4035], ["O", 0.6935, 0.7037, 0.1224], ["Sn", 0.8758, 0.1089, 0.3486], ["Sn", 0.4268, 0.6321, 0.3918], ["O", 0.4867, 0.6983, 0.2203]]}, "run_times": ["r²SCAN and HSE06 on the channel's crystal in our DFT code (8 atoms): 279 s on 16 vCPUs (AMD EPYC).", "melt, quench and vibrations of the glass with PET-MAD, 6 runs (111 atoms): 1,186 to 2,713 s each on 4 vCPUs (AMD EPYC, Intel Xeon).", "r²SCAN relaxation of the glass in our DFT code, 6 runs (111 atoms): 157 to 743 s each on 16 vCPUs (AMD EPYC, Intel Xeon).", "levels of the glass in our DFT code, once with HSE06 and twice with dielectric-dependent PBE0, 6 runs (111 atoms): 330 to 728 s each on 16 vCPUs (AMD EPYC, Intel Xeon).", "melt and quench of the insulator on the channel with PET-MAD, 10 runs (250 atoms): 795 to 1,594 s each on 16 vCPUs (AMD EPYC, Intel Xeon).", "r²SCAN relaxation of the stack in our DFT code, 10 runs (250 atoms): 312 to 698 s each on 16 vCPUs (AMD EPYC, Intel Xeon)."]}